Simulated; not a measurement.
{"material": "amorphous InGaZnO₄", "defect": "Cl in place of O", "method": "These results are calculated by density functional theory, in the hybrid HSE06 unless a key names another functional. The film is modelled by 6 periodic cells, with no surface, which were chosen from 8 for a low energy and a wide gap. First the learned potential PET-MAD-S 1.6 quenched them from the melt at about 60 K/ps, with springs to keep hot anions from pairing. r²SCAN then aged each by keeping whichever of over 100 local disturbances lowered it, and r²SCAN+rVV10 relaxed it to zero stress. Plain r²SCAN then relaxed its atoms once more. Each site is a random O atom of a cell. The film only relaxes about the defect, and isn't melted or annealed with it, so an impurity that was there during growth may be bonded otherwise. Our plane-wave PAW DFT code relaxed each charge at fixed volume and spin, first in r²SCAN (500 eV) from distorted starts and from the neighbouring charges' structures, and then in HSE06 (450 eV) from the best of those, at the k-point (¼, ¼, ¼), with Γ too for the band edges. Spin–orbit coupling and zero-point motion are left out. Charged cells have Kumagai and Oba's correction, and vertical levels that of Gake et al., both in our own code, with the film's dielectric constants from perturbation theory in r²SCAN, at Γ in one to three of its cells.", "known_error": "In our tests, mostly on vacancies, H and main-group guests in oxides and nitrides, a site's thermodynamic level in HSE06 moved by 0.05 eV in VASP at the same structures (root mean square), by 0.2 in a cell four times as large, and by 0.2 with 60% more starts, which moved a mean of six sites by 0.1. Most hardly moved, and a few by 1 eV or more. Those starts moved HSE06's vertical levels by 0.4 eV, and formation energies in both HSE06 and r²SCAN by 0.2, apart from two sites in Si₃N₄. Where we compared them, HSE06's gaps of such cells lay from about 1.5 eV under measured ones (SiO₂ and AlN) to about 1 over (Nb₂O₅), so whether a level near an edge is in a real film's gap isn't settled.", "check_against_measurements": "In HSE06, eleven vertical levels in amorphous oxides were 0.9 eV from measured absorption, photoemission and detrapping energies (root mean square), which misses our bar of 0.6, though an absorption also has the attraction that these leave out. The error in a change was 1.2 eV, against 2.1 for predicting none. HSE06's thermodynamic levels in two silicate glasses failed against redox potentials in melts: under 80% of pairs were in order, and changes were worse than predicting none. A melt compensates each charge and these cells don't, and the errors follow the defect's charge, by about 1 eV for each unit.", "definitions": "A level is the Fermi level at which two relaxed charges are equal in energy, whatever barrier lies between them. A vertical level keeps the atoms of its first charge, and has no attraction between electron and hole. Each method's edges are its own highest filled and lowest empty levels of the same cell with nothing added. They can be tail states, and they and the film's own traps can lie on the miscoordinated atoms that a fast quench leaves. U is the level at which a charge gains an electron less that at which it loses one. It is given only at sites where every carrier is on or beside the defect, so its mean needn't be the difference of the mean levels. A carrier counts as spread if under about half of it lies in a sphere of 15 atoms' volume. So small a cell can't hold a shallow, hydrogen-like state. A state with no unpaired electron is spin-restricted. Each method has its own state of each charge, which is the lowest that it found, except that one with a spread carrier has to be 0.7 eV lower to count, and one with a carrier trapped elsewhere 0.5 eV. Charges that weren't tried can be lower, as the film itself can trap further carriers. A bond is any contact within 0.45 Å of the covalent radii's sum that no third atom bridges at over 80°. Formation energies have the Fermi level at the method's own valence edge, and exchange atoms with Cl₂ molecules and O₂ molecules. They leave out what the glass itself gained, where undoing the defect shows a gain.", "charges_tried": ["+1", "0", "−1"], "sites": 6, "levels": [{"charges": "+1/0", "above_valence_edge_in_hse06_ev": null, "below_conduction_edge_in_hse06_ev": null, "above_valence_edge_by_site_in_hse06_ev": [null, null, null, null, null, null], "notes_on_hse06": ["At all 6 sites there is no value, as a carrier is spread over the cell at charge 0."]}, {"charges": "0/−1", "above_valence_edge_in_hse06_ev": null, "below_conduction_edge_in_hse06_ev": null, "above_valence_edge_by_site_in_hse06_ev": [null, null, null, null, null, null], "notes_on_hse06": ["At all 6 sites there is no value, as a carrier is spread over the cell at charge 0 and −1."]}], "states_in_hse06": [{"charge": "+1", "sites_where_it_is_the_lowest_of_the_charges_tried_somewhere_in_the_gap": 6, "sites_by_unpaired_electrons": {"0": 6}, "bonds_of_the_added_Cl": {"Zn": {"mean_number": 1.3, "mean_length_angstrom": 2.43}, "In": {"mean_number": 1.3, "mean_length_angstrom": 2.59}, "Ga": {"mean_number": 0.8, "mean_length_angstrom": 2.42}}, "formation_energy_in_hse06_ev": {"mean": -0.44, "standard_deviation": 0.24, "sites": 6}, "formation_energy_in_r2scan_ev": {"mean": 0.43, "standard_deviation": 0.24, "sites": 6}}, {"charge": "0", "sites_by_where_its_carriers_lie": {"some spread over the cell": 6}, "sites_where_it_is_the_lowest_of_the_charges_tried_somewhere_in_the_gap": 0}, {"charge": "−1", "sites_by_where_its_carriers_lie": {"some spread over the cell": 6}, "sites_where_it_is_the_lowest_of_the_charges_tried_somewhere_in_the_gap": 0}], "film": {"cells": 6, "atoms_in_a_cell": {"Ga": 15, "In": 15, "O": 60, "Zn": 15}, "atoms_of_all_its_cells_by_number_of_bonds_in_r2scan": {"Ga": {"4": 48, "5": 37, "6": 5}, "In": {"5": 43, "6": 47}, "O": {"2": 1, "3": 147, "4": 210, "5": 2}, "Zn": {"3": 1, "4": 60, "5": 28, "6": 1}}, "density_in_r2scan_rvv10_g_per_cm3": 6.09, "static_dielectric_constant_in_r2scan": 12.78, "electronic_dielectric_constant_in_r2scan": 4.14, "gap_in_hse06_ev": 2.69, "gap_in_r2scan_ev": 1.5, "cells_found_to_trap_one_hole_stably_with_nothing_added_in_hse06": "6 of 6", "level_of_that_hole_above_valence_edge_in_hse06_ev": {"mean": 0.62, "standard_deviation": 0.11, "sites": 6}, "cells_found_to_trap_one_electron_stably_with_nothing_added_in_hse06": "0 of 6"}, "run_times": ["a batch of r²SCAN relaxations in our DFT code, 67 runs (105 atoms): 16 to 666 s each on 16 vCPUs (AMD EPYC).", "a batch of r²SCAN single points in our DFT code, 6 runs (105 atoms): 10 to 14 s each on 16 vCPUs (AMD EPYC).", "a batch of HSE06 relaxations in our DFT code, 32 runs (2 to 105 atoms): 10 to 1,293 s each on 16 vCPUs (AMD EPYC).", "a batch of HSE06 single points in our DFT code, 6 runs (105 atoms): 35 to 43 s each on 16 vCPUs (AMD EPYC)."]}